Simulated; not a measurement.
{"formula": "In2GaBi", "space_group": "P4/mmm", "property": "electric field gradients and quadrupole couplings", "method": {"name": "r²SCAN+rVV10", "program": "dft", "known_error": "In our tests on 74 crystals, 83 quadrupole couplings of various elements lay typically 10% from the measured ones, and within 25% four times in five, though small ones can be far off."}, "notes": ["The gradients are for atoms at rest. Vzz is the tensor's principal value of largest size. A coupling is the size of eQVzz/h, for the isotope's tabulated quadrupole moment Q (Stone, IAEA, INDC(NDS)-0833, 2021, and for Bi arXiv:2503.19488). The gradients are calculated with harder PAW data than usual, which can change the gradients at elements other than Bi by about a tenth.", "Spin–orbit coupling is left out, which can move the gradients at and beside In and Bi. In our tests it moved some heavy elements' by next to nothing, and Bi's in Bi₂Se₃ by over half."], "caution": "Some of these results are doubtful; see the notes after them.", "structure": {"cell": {"a": 4.509, "c": 5.063}, "sites": [["In", "2e", 0, 0.5, 0.5], ["Ga", "1a", 0, 0, 0], ["Bi", "1c", 0.5, 0.5, 0]], "relaxed_in": "r²SCAN+rVV10", "starting_structure": "a calculated one from the Alexandria database"}, "values": {"sites": {"In": {"Vzz_1e21_V_per_m2": 3.6, "asymmetry": 0.25, "isotope": "115In", "quadrupole_coupling_size_MHz": 67.2, "highest_NQR_line_MHz": 11.1}, "Ga": {"Vzz_1e21_V_per_m2": 2.96, "asymmetry": 0.0, "isotope": "69Ga", "quadrupole_coupling_size_MHz": 12.3, "highest_NQR_line_MHz": 6.13}, "Bi": {"Vzz_1e21_V_per_m2": 11.1, "asymmetry": 0.0, "Vzz_axis": "along c", "isotope": "209Bi", "quadrupole_coupling_size_MHz": 113, "highest_NQR_line_MHz": 18.8}}}, "ground_state": {"method": "r²SCAN+rVV10", "program": "dft", "energy_above_hull_meV_per_atom": 132, "magnetic_order": "none"}, "notes_on_the_results": {"notes": ["By Löwdin's projections, Bi's p orbital along the axis of Vzz holds 0.95 electrons, and the two across it 0.99 each on average. These counts move charge from anions to cations, so they compare only between sites with like neighbours, and to about 0.03 electron. In our tests an imbalance of under 0.2 electron followed the gradient poorly.", "At In and Ga, a coarser mesh of k-points may change the gradient by up to a quarter, or by 0.04 × 10²¹ V/m² where it is small."]}, "run_times": {"this_property": ["r²SCAN+rVV10 single point with electric field gradients, 2 runs (4 atoms, 800 eV cutoff): 25 s (3,718 k-points) and 42 s (9,720 k-points) on 16 vCPUs (AMD EPYC).", "r²SCAN+rVV10 single point (4 atoms, 2,048 k-points): 24 s on 4 vCPUs (AMD EPYC).", "Together these used 19 vCPU-minutes."]}}